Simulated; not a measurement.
{"formula": "RbGa(HPO3)2", "space_group": "P6_3mc", "property": "refractive index and optical absorption", "method": {"name": "r²SCAN by independent particles, moved to HSE06's gap, without excitons, local fields, phonons or spin–orbit coupling", "program": "dft", "known_error": "In our tests on 54 crystals with direct gaps over 1.2 eV, it missed the refractive index measured below the gap by 3% on average, while Abbe numbers were about a quarter too high, and absorption near the edge was often only half the measured."}, "notes": ["The onsets share the error of HSE06's gap. In our tests on 19 crystals other than halides to which it gave over 6 eV, HSE06 missed the measured gap, mostly an edge of absorption, by 0.65 eV on average, and was usually too narrow.", "The remaining notes are on the crystal's structure and ground state.", "The gap in r²SCAN is typically 20 to 30% too narrow, by our tests."], "values": {"refractive_index_at_long_wavelengths": 1.6, "electronic_permittivity": 2.57, "refractive_index_at_589_nm": 1.62, "refractive_index_at_589_nm_by_polarisation": {"across c": 1.62, "along c": 1.6}, "birefringence_at_long_wavelengths": 0.024, "birefringence_at_589_nm": 0.024, "abbe_number": 72, "onset_of_direct_absorption_at_1_per_μm_eV": 7.6, "onset_above_band_gap_eV": 1.11, "onset_of_direct_absorption_at_10_per_μm_eV": 8.04, "direct_absorption_at_589_nm_per_μm": 0, "efficiency_of_an_ideal_solar_cell_0.5_μm_thick_by_direct_absorption_percent": 0.0}, "structure": {"cell": {"a": 5.278, "c": 12.788}, "sites": [["Rb", "2b", "1/3", "2/3", 0], ["Ga", "2b", "1/3", "2/3", 0.2938], ["H", "2a", 0, 0, 0.2365], ["H", "2b", "1/3", "2/3", 0.5616], ["P", "2a", 0, 0, 0.3451], ["P", "2b", "1/3", "2/3", 0.6713], ["O", "6c", 0.159, 0.841, 0.3838], ["O", "6c", 0.4942, 0.5058, 0.7013]], "relaxed_in": "r²SCAN", "starting_structure": "a calculated one from the Open Quantum Materials Database"}, "ground_state": {"method": "r²SCAN", "program": "dft", "energy_above_hull_meV_per_atom": 2, "magnetic_order": "none"}, "notes_on_the_results": {"notes": ["Every transition is moved up by 1.18 eV, which makes the least direct gap 6.49 eV, as in HSE06. That is also its band gap.", "The transition across r²SCAN's least direct gap, at Γ, is forbidden or nearly so: its Kane energy 2|p|²/m is under 0.01 eV. The first transition at that point whose mean Kane energy is 1 eV or more lies 1.12 eV higher.", "Direct absorption that is under 1 per μm, but can still matter in a thick piece, begins at the least direct gap of 6.49 eV.", "The polarisations' onsets lie close together: their spread, from where one reaches 1 per μm to where all do, is 0.02 eV.", "Up to 13 eV, the mean ε₂, smoothed by 0.1 eV, has peaks of 1.3 at 8.7 eV, 1.7 at 9.3 eV, 2.9 at 10.6 eV and 3.3 at 12.8 eV."]}, "run_times": {"this_property": ["HSE06 single point (24 atoms, 32 k-points): 40 s on 16 vCPUs (Intel Xeon).", "r²SCAN single point with independent-particle optics (24 atoms, 81 k-points, 139 bands, k·p interpolation between the k-points): 78 s on 4 vCPUs (Intel Xeon).", "r²SCAN single point with independent-particle optics (24 atoms, 81 k-points, 1 k-point for the optics, 44 empty bands): 39 s on 4 vCPUs (Intel Xeon).", "Together these used 18 vCPU-minutes."]}}